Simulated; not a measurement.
{"formula": "K2LiSrBr5", "space_group": "Cmc2_1", "property": "effective masses", "method": {"name": "r²SCAN+rVV10 without spin–orbit coupling or phonons, as the bare bands' conductivity masses, averaged over each edge's carriers at 300 K", "program": "The DFT code and BoltzTraP2 26.3.1", "known_error": "We have no test on bands as narrow as its holes', whose masses depend strongly on the functional, and whose real carriers often hop as small polarons, while in our tests the electrons' masses of 12 semiconductors were 8% off HSE06's."}, "notes": ["A carrier's mass is the harmonic mean over directions.", "The distance to the next band is the least at one k-point, among the states within 0.1 eV of the edge.", "The remaining notes are on the crystal's structure and ground state.", "The gap of a halide in r²SCAN+rVV10 is typically 25 to 35% too narrow, by our tests."], "values": {"electron_mass_mₑ": 0.4, "electron_masses_by_direction_mₑ": {"along a": 0.34, "along c": 0.41, "along b": 0.47}, "electron_density_of_states_mass_mₑ": 0.39, "effective_density_of_conduction_states_at_300_K_per_cm3": 6.2e+18, "conduction_bottom_at": "Γ", "distance_to_the_next_conduction_band_eV": 0.05, "hole_mass_mₑ": 3.6, "hole_masses_by_direction_mₑ": {"along c": 2.1, "along a": 3.1, "along b": 25}, "hole_density_of_states_mass_mₑ": 3.8, "effective_density_of_valence_states_at_300_K_per_cm3": 1.8e+20, "valence_top_at": "Γ", "distance_to_the_next_valence_band_eV": 0.0}, "structure": {"cell": {"a": 4.458, "b": 18.723, "c": 13.531}, "sites": [["K", "4a", 0, 0.104, 0], ["K", "4a", 0, 0.1236, 0.3528], ["Li", "4a", 0, 0.4566, 0.2533], ["Sr", "4a", 0, 0.2008, 0.658], ["Br", "4a", 0, 0.0392, 0.6652], ["Br", "4a", 0, 0.2894, 1.0059], ["Br", "4a", 0, 0.3155, 0.3108], ["Br", "4a", 0, 0.3591, 0.6749], ["Br", "4a", 0, 0.4927, 0.9182]], "relaxed_in": "r²SCAN+rVV10", "starting_structure": "a calculated one from the Alexandria database"}, "ground_state": {"method": "r²SCAN+rVV10", "program": "dft", "energy_above_hull_meV_per_atom": 20, "magnetic_order": "none"}, "run_times": {"this_property": ["r²SCAN+rVV10 single point with band energies, 6 runs (18 atoms, 20 k-points): from 15 s (bands at 28 k-points) to 1.9 min (bands at 320 k-points) on 16 vCPUs, summing to 4.6 min.", "BoltzTraP2, band interpolation and Boltzmann transport (18 atoms, 12 bands, 401 irreducible k-points): 19 s on 4 vCPUs (AMD EPYC).", "Together these used 75 vCPU-minutes."]}}